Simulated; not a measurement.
{"formula": "CeS", "space_group": "Fm-3m", "property": "the formation energy and the cohesive energy", "method": {"name": "the RPA on formation and cohesion, starting from the crystal as relaxed in r²SCAN", "program": "VASP 6.6.1", "as_run": ["VASP calculated the energy by the RPA, with exact exchange, on r²SCAN's orbitals, for the structure that r²SCAN relaxed, and moved no atom."], "by_quantity": ["formation energy: RPA"], "in_general": "Exact exchange plus correlation in the random-phase approximation (RPA), on r²SCAN's orbitals, for the relaxed crystal, its elements and most free atoms, without vibrations. It takes metals and magnets. In our tests it missed 41 measured formation enthalpies by 0.05 eV per atom on average, and r²SCAN by 0.07. Twelve light insulators' cohesive energies were 0.1 to 0.4 eV per atom below the measurements in Goldzak et al. (2022). VASP gives the exchange and correlation energies. In a second check, our DFT code repeats them for the crystal and most elements, but no free atom. Our own scripts combine and extrapolate runs with several cutoffs, k-meshes, boxes and frozen cores.", "caveats": ["In our two tests on magnetic alloys the RPA was no surer than r²SCAN: both came within 0.02 eV per atom of CoPt's measured formation enthalpy, and bound FePt about 0.1 too strongly.", "The error is judged from the changes with the k-mesh and from tests against a second program. It leaves out the RPA's own error.", "The ground state's runs didn't search the filling of the open d or f shell, so a state of lower energy, perhaps with a gap, may have been missed.", "The RPA's orbitals, r²SCAN's and not PBEsol's, were chosen here partly because they matched measured energies and volumes slightly better, in tests that may have included this crystal."]}, "notes": ["VASP calculated the energy by the RPA, with exact exchange, on r²SCAN's orbitals, for the structure that r²SCAN relaxed, and moved no atom.", "In our two tests on magnetic alloys the RPA was no surer than r²SCAN: both came within 0.02 eV per atom of CoPt's measured formation enthalpy, and bound FePt about 0.1 too strongly.", "The error is judged from the changes with the k-mesh and from tests against a second program. It leaves out the RPA's own error. The calculations went as far as 54 k-points for CeS."], "caution": "Some of these results are doubtful; see the notes after them.", "values": {"formation_energy_by_the_RPA_in_eV_per_atom": -1.97, "cohesive_energy_by_the_RPA_in_eV_per_atom": null}, "structure": {"cell": {"a": 5.808}, "sites": [["Ce", "4a", 0, 0, 0], ["S", "4b", 0.5, 0.5, 0.5]], "relaxed_in": "r²SCAN", "starting_structure": "a measured one from the Crystallography Open Database"}, "notes_on_the_results": {"notes": ["Formation energy by the RPA: −1.97 ± 0.16 eV per atom, from fcc Ce (space group Fm-3m) and orthorhombic S₈ (space group Fddd), whose energies were found beforehand. That form of S is over our size limit for this set-up of the RPA, so its energy is taken as that of rhombohedral S₆ (space group R-3), less the 40 meV per atom by which r²SCAN+rVV10 puts that above it. Solid Ce and S are as r²SCAN+rVV10 relaxed them.", "r²SCAN itself gives a formation energy of −2.349 eV per atom.", "There is no cohesive energy by the RPA, since this set-up has no energy for a free atom of Ce. r²SCAN itself gives a cohesive energy of 5.81 eV per atom.", "CeS was run with spin, in the magnetic order that it was relaxed in, and r²SCAN's orbitals give it up to 0.9 μB on an atom.", "In our test the RPA put metallic Ce with a moment 0.29 eV per atom above the denser form without one, and r²SCAN put it 0.12 above. So where Ce with a moment is set against Ce without, the error allows a guessed 0.3 eV for each such atom."], "on_the_method": {"caveats": ["In our test the RPA put metallic Ce with a moment 0.29 eV per atom above the denser form without one, and r²SCAN put it 0.12 above. So where Ce with a moment is set against Ce without, the error allows a guessed 0.3 eV for each such atom."], "uncertainty_of_the_calculation": {"formation energy": "0.16 eV per atom"}}}, "run_times": {"this_calculation": ["Choice of k-meshes: 1 s on 4 vCPUs (AMD EPYC).", "VASP, r²SCAN ground state, 2 runs (8 atoms, spin-polarised): 45 s (2×2×2 k-mesh) and 31 min (12×12×12 k-mesh) on 16 vCPUs.", "VASP, RPA@r²SCAN total energy with its ground state (8 atoms, 2×2×2 k-mesh, 400 eV cutoff, all bands, 267 eV response cutoff, spin-polarised): 81 min on 32 vCPUs (AMD EPYC).", "VASP, RPA@r²SCAN total energy at reduced cutoffs with its ground state (8 atoms, 2×2×2 k-mesh, 320 eV cutoff, bands to 166 eV, 113 eV response cutoff, spin-polarised): 6.0 min on 16 vCPUs (AMD EPYC).", "VASP, RPA@r²SCAN total energy at reduced cutoffs with its ground state, 2 runs (8 atoms, 320 eV cutoff, bands to 166 eV, 113 eV response cutoff, spin-polarised): 15 min (3×3×3 k-mesh) and 32 min (54 k-points) on 32 vCPUs (AMD EPYC).", "Together these used 78 vCPU-hours."]}}